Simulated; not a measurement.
{"formula": "ZnCr2O4", "space_group": "Fd-3m", "property": "the electronic and static permittivities, Born charges and optical vibrations at Γ", "method": {"name": "a repeat of the dielectric response, starting from the crystal as relaxed in r²SCAN+U (U = 1 eV on Cr)", "program": "VASP 6.6.1", "run_in": "PBEsol+U", "the_first_calculation_was_run_in": "PBEsol+U", "as_run": ["VASP calculated the response to a field by perturbation theory, and the vibrations at Γ from displacements in PBEsol+U, for the crystal as our DFT code relaxed it, in its magnetic order and averaged over that order's domains."], "by_quantity": ["birefringence: PBEsol+U, of the electrons alone, at long wavelengths, on the crystal relaxed again in that; in size", "electronic permittivity, static permittivity: PBEsol+U, on the crystal relaxed again in that", "refractive index: PBEsol+U, of the electrons alone, at long wavelengths, on the crystal relaxed again in that"], "the_first_calculation_in_general": "Perturbation theory gives the electronic permittivity and Born charges, without dispersion corrections. Where it can't take the ground state's functional, the crystal is relaxed in another. Harmonic vibrations give the ions' part. Against measurements, r²SCAN's electronic permittivity was typically 5% off (HSE06's 2%), at worst 31% high or 66% low, and the top frequency 3%. Across 120 crystals, r²SCAN's static permittivity was typically 4% off below 20, and 21% above. Our DFT code gives the electrons' response and force constants. A repeat uses VASP. Our own scripts take slopes where VASP gives only forces or Berry phases, impose symmetry and sum rules, find the modes, and apply Gonze and Lee's formulas.", "caveats": ["VASP's response to a field is on a fixed k-mesh, and unlike our DFT code's has no test of its own error."]}, "notes": ["VASP calculated the response to a field by perturbation theory, and the vibrations at Γ from displacements in PBEsol+U, for the crystal as our DFT code relaxed it, in its magnetic order and averaged over that order's domains.", "VASP's response to a field is on a fixed k-mesh, and unlike our DFT code's has no test of its own error."], "values": {"electronic_permittivity": 5.12, "static_permittivity": 9.6, "refractive_index": 2.263, "birefringence": 0, "lowest_optical_vibration_at_Γ_in_cm⁻¹": 179, "highest_vibration_at_Γ_without_the_longitudinal_shift_in_cm⁻¹": 670, "highest_vibration_at_Γ_with_the_longitudinal_shift_in_cm⁻¹": 689}, "structure": {"origin_choice": 2, "cell": {"a": 8.33}, "sites": [["Zn", "8a", 0.125, 0.125, 0.125], ["Cr", "16d", 0.5, 0.5, 0.5], ["O", "32e", 0.2611, 0.2611, 0.2611]], "relaxed_in": "r²SCAN+U (U = 1 eV on Cr)", "starting_structure": "a measured one from the Crystallography Open Database"}, "notes_on_the_results": {"notes": ["Electronic permittivity ε∞, with the ions held: 5.12. Well below the gap and above the vibrations, the mean gives a refractive index of 2.263.", "Born charges in e, as means over directions: Zn +2.29, Cr +2.86 (principal values +2.27, +2.27 and +4.02), O −2.00.", "Static permittivity, with the ions free and the cell held: 9.64. Of the 4.52 that the ions add to the mean, 2.89 comes from the vibration at 499 cm⁻¹ (kinetic energy 65% O and 35% Cr), 0.81 from that at 180 cm⁻¹ (56% Zn, 29% Cr and 15% O) and 0.52 from that at 606 cm⁻¹ (77% O and 23% Cr). The polar vibrations' mean frequency, weighted by what each adds and taken over inverse squares, is 334 cm⁻¹.", "Optical vibrations at Γ, without the longitudinal shift, in cm⁻¹: 179 (×3), 180* (×3), 203 (×3), 306 (×2), 355* (×3), 431 (×3), 441, 450 (×2), 469 (×3), 491 (×2), 499* (×3), 501 (×3), 592 (×3), 606* (×3), 648, 670. Those marked * are infrared-active. The lowest one's kinetic energy is 96% Zn, and the highest one's 100% O. With the field that a long polar wave brings, the highest frequency in any direction is 689 cm⁻¹, and that vibration's kinetic energy is 72% O and 26% Cr."]}, "run_times": {"this_calculation": ["VASP, PBEsol+U DFPT permittivity and Born charges with their ground state (28 atoms, 96 k-points, spin-polarised): 5.6 h on 16 vCPUs (Intel Xeon).", "VASP, PBEsol+U forces in one displaced cell for Γ phonons, 11 runs (28 atoms, 64 k-points, spin-polarised): 11 to 21 min each on 16 vCPUs, summing to 3.0 h.", "Together these used 138 vCPU-hours."]}}